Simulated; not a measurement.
{"reaction": "[MoF₄(H₂O)₂] + e⁻ ⇌ [MoF₄(H₂O)₂]⁻", "what": "Reduction of Mo(IV) with 4 × fluoride, at a net charge of 0, to Mo(III), with no proton", "ligand": {"name": "fluoride", "as_a_neutral_molecule": "HF", "SMILES_without_its_movable_protons,_and_with_its_donors_numbered": "[F-:1]"}, "about": "An equilibrium in water at 25 °C and infinite dilution, of the sort that decides what wet etches, cleans and polishes dissolve and keep in solution. A complex here has one central atom, and is given in its lowest form found, with whatever number of bound waters that has. Ions and ligands are crossed to fill series, so many of these species would really precipitate, polymerise or react further, or form too slowly to be seen, and none of that is considered.", "series": ["Reduction of M(IV) with 4 × fluoride, at a net charge of 0, to M(III), with no proton", "Reduction of Mo(IV) with 4 × L, at a net charge of 0, to Mo(III), with no proton", "Reduction of Mo(IV) with n × fluoride, at a net charge of 0, to Mo(III), with no proton", "Reduction of Mo(IV) with 4 × fluoride, at a net charge of q, to Mo(III), with no proton"], "method": {"solvent": "There are two models of the water, both inside a continuum. The fuller one gives each solute 12 explicit outer waters, beyond any that are bound to its centre. The other has no outer waters. The continuum has no hydrogen bonds, and hydrates small or highly charged ions too weakly, so without outer waters a reaction that neutralises charge is often too favourable by many powers of ten.", "structures": "The learned potential OrbMol-v2, with a cheap continuum and corrections from DFT, searched the number of bound waters, the donors, the protons' places, the shape and the conformation. The lowest forms were then relaxed in B3LYP-D4 by PySCF, in C-PCM water with SMD's radii, with def2-SVP on H to F, def2-TZVP on heavier atoms (less the main groups' f functions), and diffuse functions on N, chalcogens and halogens. They were ranked by their free energy in ωB97M-V, the main method, less 8 kJ/mol for each bound water, which is our estimate of its gain from outer waters. The lowest was given outer waters, as were any close second and any likely form with one or two more bound waters, which may last only among outer ones. The lowest of those was then taken, by that method and the potential's vibrations, or by DFT's own where those were in doubt. It's used in every method. The model with no outer waters uses the form from which that cluster was begun, which needn't be its own lowest. Except under its clusters, a species is described below as it is with no outer waters.", "outer_waters": "The learned potential searched about 250 arrangements of the outer waters on that form, and B3LYP-D4 relaxed the whole of the likeliest cluster in which the solute keeps its protons and ligands. Its vibrations are from one-sided differences of DFT's forces, less the potential's estimate of their anharmonic error. A solute X has the chemical potential of X(H₂O)₁₂, less that of (H₂O)₁₂ at a twelfth of the liquid's concentration. One minimum so stands for the liquid's many arrangements. Bound waters may come off as it relaxes, which leaves more than 12 outer ones, and those further ones are subtracted at water's own chemical potential. The solute's conformation isn't searched again among the waters, so it may keep an inner hydrogen bond that they would really open. A free ligand, or an ion with only water's ligands, usually has the mean of two or three independent searches. Any CCSD(T) value with outer waters is ωB97M-V's, plus what CCSD(T) changes in the reaction without them, in which each proton is for this counted as H₃O⁺ less H₂O. There is none if a species has another form among the waters.", "free_energies": "All methods share the terms for nuclear motion: a rigid rotor with B3LYP-D4's unscaled harmonic vibrations, from differences of its forces, with Grimme's free-rotor entropy for modes under about 100 cm⁻¹. Small imaginary wavenumbers, which waters' nearly free turns often give, count as real. The terms include the spin's multiplicity and the symmetry number, which for a complex and its clusters is that of its donors on the nearest ideal polyhedron, halved if it's chiral and its ligand isn't. A linear complex has the whole molecule's, if that is larger. Other forms, conformers and orbital degeneracy aren't counted. Solutes are at 1 mol/L, and water is the pure liquid.", "stand_ins": "So it searched again, with a closed-shell element standing in for the centre, for the outer waters of [MoF₄(H₂O)₂], and for the forms and outer waters of [MoF₄(H₂O)₂]⁻. DFT relaxed both results with the real element, and the second was taken if it was clearly lower or a new form.", "energies": "Final energies are single points by PySCF, in the def2-TZVPD basis with density fitting, in SMD's continuum of water at 25 °C, with SMD18's radii for Br and I and at least 2 Å for each metal. Elements past Kr have def2's scalar-relativistic core potentials, and there is no other relativity, no spin–orbit coupling and no counterpoise correction. The second continuum is C-PCM, with 1.2 times the van der Waals radii (1.32 Å for H, and at least 2.4 Å for metals) and no surface tensions. The values in a vacuum are on the same structures. There most ions with two or more negative charges don't bind their last electrons, which only the basis holds in. Open shells are unrestricted. Several fillings of the centre's open shell were tried where its levels lie close.", "water": "With outer waters, a water molecule's chemical potential is the step from (H₂O)₁₂ to (H₂O)₁₃, by the means of about 16 searches of each. Without them, it's that of one molecule in the continuum, at 55.34 mol/L.", "protons": "With outer waters, the proton's chemical potential is calculated, as the step from (H₂O)₁₂ to H⁺(H₂O)₁₂. Without them it isn't calculated: its hydration free energy is −1112.5 kJ/mol, which Tissandier and colleagues derived from measurements (as given by Kelly, Cramer and Truhlar, J. Phys. Chem. B 111, 408).", "electrons": "The electron is at the standard hydrogen electrode, with H₂ gas at 1 bar calculated in the same method.", "properties": "Charges, spins and Wiberg's bond orders are of ωB97M-V's orbitals in SMD, in intrinsic atomic orbitals that are built on the free atoms' Hartree–Fock orbitals. The frontier levels are that calculation's too, where the lowest empty one is often a diffuse state, and the dipole is about the centre of mass.", "tests": "Of 464 species that were searched again with twice the starts, 13 came out over 14 kJ/mol lower with outer waters, which is 2.5 powers of ten in a constant, and 13 as much higher. The largest fall was 25 kJ/mol. Of 925 searches of outer waters on ions that had several, 1 ended over 25 kJ/mol above their middle one, or the lower of two. Such a stray is left out, but wouldn't be noticed in a complex with a ligand, which nearly always has only one. In 189 reactions with no outer waters, ωB97M-V/def2-QZVPPD was 2.9 kJ/mol from the main method on average (4.2% of their free energies' mean size). In 189 reactions with no outer waters, ωB97M-V by Psi4 was 0.9 kJ/mol from the main method on average (1.3% of their free energies' mean size).", "runs": "The runs below include those on rival forms, whose warnings needn't apply to the forms that are used."}, "doubts": ["Some of these results are doubtful; see the notes after them."], "results": [{"model": "with 12 outer waters", "equation": "[MoF₄(H₂O)₂] + e⁻ ⇌ [MoF₄(H₂O)₂]⁻", "known_error": "Against 76 potentials that were measured, or follow from measured constants, ωB97M-V's values with 12 outer waters were 0.20 V off on average (34% of their mean size), with a mean error of +0.12. The other methods' average misses were: PBE0-D3(BJ) 0.19, r²SCAN-D4 0.31, CCSD(T) 0.08 (on 12). Between like-charged cases that differ only in the ion or the ligand, the 104 changes were off by 35% of their measured mean size, and 96% of the 83 of 0.2 V or more had the right sign. Within one oxidation state, the 46 changes were off by 14% of their measured mean size, and 100% of the 35 of 0.2 V or more had the right sign. The check of ωB97M-V, whose marks were 0.3 V, 50% and 85%, was passed. For the 5 with this case's charges, the mean error was +0.05, with a standard deviation of 0.33. Too few have this ion or this ligand to give an error for those.", "scatter": "Independent searches of one solute's outer waters scatter by about 6 kJ/mol, which here is a standard deviation of about 0.08 in the value.", "standard potential against the hydrogen electrode, in V": {"ωB97M-V": -0.03, "PBE0-D3(BJ)": -0.07, "r²SCAN-D4": -0.3}, "agreement": "The 3 methods agree in sign, and span 0.27. They share the structures and the model of the water, whose errors aren't in that spread."}, {"model": "with no outer waters", "equation": "[MoF₄(H₂O)₂] + e⁻ ⇌ [MoF₄(H₂O)₂]⁻", "known_error": "Against 76 potentials that were measured, or follow from measured constants, ωB97M-V's values with no outer waters were 0.47 V off on average (83% of their mean size), with a mean error of +0.43. The other methods' average misses were: PBE0-D3(BJ) 0.36, r²SCAN-D4 0.27, LC-ωPBE-D3(BJ) 0.44, CCSD(T) 0.29 (on 12). Between like-charged cases that differ only in the ion or the ligand, the 104 changes were off by 29% of their measured mean size, and 99% of the 83 of 0.2 V or more had the right sign. Within one oxidation state, the 46 changes were off by 18% of their measured mean size, and 100% of the 35 of 0.2 V or more had the right sign. The check of ωB97M-V, whose marks were 0.3 V, 50% and 85%, was missed. For the 5 with this case's charges, the mean error was +0.32, with a standard deviation of 0.23. Too few have this ion or this ligand to give an error for those.", "standard potential against the hydrogen electrode, in V": {"ωB97M-V": -0.17, "PBE0-D3(BJ)": -0.41, "r²SCAN-D4": -0.64, "LC-ωPBE-D3(BJ)": -0.29}, "agreement": "The 4 methods agree in sign, and span 0.47, or 276% of ωB97M-V's value. They share the structures and the model of the water, whose errors aren't in that spread.", "in_another_continuum": {"ωB97M-V in C-PCM": -0.08}}], "free_energy's_parts_kJ_per_mol, with H₂ as the reductant": {"ωB97M-V energy in a vacuum": 1444.7, "ωB97M-V SMD solvation": -285.8, "the protons' cited hydration": -1112.5, "B3LYP-D4 nuclear motion, with spin and symmetry": -29.8, "total with no outer waters": 16.6, "ωB97M-V change to the model with outer waters": -13.5, "total with 12 outer waters": 3.1}, "species": [{"species": "[MoF₄(H₂O)₂]", "spin": "triplet", "spins_tried": ["triplet", "singlet"], "ωB97M-V_⟨S²⟩": 2.006, "coordination_number": 6, "shape": "octahedral", "opposite_each_other": ["F and F", "F and F", "H₂O and H₂O"], "bonds_to_the_centre": [{"donor": "F", "B3LYP-D4_lengths_Å": [1.926, 1.926, 1.928, 1.928], "ωB97M-V_bond_orders": [0.64, 0.64, 0.64, 0.63]}, {"donor": "H₂O", "B3LYP-D4_lengths_Å": [2.146, 2.147], "ωB97M-V_bond_orders": [0.35, 0.35]}], "ωB97M-V_charges_e": {"Mo": 1.9, "F, on average": -0.58, "H₂O, on average": 0.22}, "ωB97M-V_spin_on_the_centre": 1.8, "most_positive_proton": {"on": "O", "ωB97M-V_charge_e": 0.451, "B3LYP-D4_bond_length_Å": 0.974}, "ωB97M-V_levels_eV": {"highest filled": -9.219, "lowest empty": -0.665}, "ωB97M-V_dipole_D": 2.34, "ωB97M-V_SMD_solvation_energy_kJ_per_mol": -136.5, "B3LYP-D4_zero_point_energy_kJ_per_mol": 152.8, "symmetry_number": 8, "searched": {"relaxations by the learned potential": 352, "constitutions ranked by DFT": 14, "forms that DFT began to relax": 18}, "other_forms": [{"form": "[MoF₄(H₂O)₃]", "spin": "triplet", "shape": "capped octahedral", "donors": {"F": 4, "H₂O": 3}, "free_energy_above_it_with_no_outer_waters_kJ_per_mol": {"ωB97M-V": 19.7, "PBE0-D3(BJ)": 25.8, "r²SCAN-D4": 14.6, "LC-ωPBE-D3(BJ)": 30.9}}, {"form": "[MoF₄(H₂O)₂]", "spin": "singlet", "shape": "octahedral", "donors": {"F": 4, "H₂O": 2}, "free_energy_above_it_with_no_outer_waters_kJ_per_mol": {"ωB97M-V": 67.1, "PBE0-D3(BJ)": 85.0, "r²SCAN-D4": 96.0, "LC-ωPBE-D3(BJ)": 85.1}}], "B3LYP-D4_harmonic_wavenumbers_cm⁻¹": "144i 113 132 140 154 162 170 176 183 229 252 396 405 508 509 521 551 553 602 727 748 1597 1601 3705 3708 3776 3777", "B3LYP-D4_atoms_Å": "Mo 0.000 0.000 0.000; F -0.691 0.737 -1.643; F 1.798 0.230 -0.653; F -1.804 -0.212 0.646; F 0.684 -0.748 1.638; O -0.100 -1.994 -0.790; O 0.135 1.963 0.856; H 0.745 -2.456 -0.935; H -0.626 -2.125 -1.599; H -0.605 2.257 1.417; H 0.321 2.697 0.242", "forms_compared_with_outer_waters": {"about": "Each is from its own search, and as DFT left it. Their free energies are by ωB97M-V and the learned potential's vibrations, and are unsure by about 10 kJ/mol. ", "forms": [{"form": "[MoF₄(H₂O)₂]", "spin": "triplet", "shape": "octahedral", "donors": {"F": 4, "H₂O": 2}, "free_energy_kJ_per_mol": 0}, {"form": "[MoF₄(H₂O)₃]", "spin": "triplet", "shape": "capped octahedral", "donors": {"F": 4, "H₂O": 3}, "free_energy_kJ_per_mol": 6}]}, "its_clusters_with_outer_waters": [{"hydrogen_bonds_given_to_the_outer_waters": 4, "hydrogen_bonds_taken_from_them": 4, "ωB97M-V_charge_on_them_e": 0.26, "B3LYP-D4_bonds_to_the_centre_Å": {"F": [1.915, 1.938, 1.944, 1.961], "H₂O": [2.106, 2.107]}, "ωB97M-V_chemical_potential_less_that_with_no_outer_waters_kJ_per_mol": -34.5}], "the_first_cluster's_B3LYP-D4_atoms_Å": "Mo 0.000 0.000 0.000; F -0.586 1.011 -1.517; F 1.820 0.707 -0.178; F -1.748 -0.795 0.262; F 0.629 -1.005 1.541; O 0.549 -1.584 -1.276; O -0.576 1.605 1.237; H 1.124 -2.301 -0.873; H -0.190 -2.044 -1.791; H -0.467 1.536 2.234; H -0.331 2.542 0.953; O -1.843 -3.376 1.266; H -1.787 -2.477 0.884; H -2.337 -3.252 2.114; O 2.089 -3.397 -0.121; H 1.594 -3.780 0.650; H 2.360 -4.149 -0.669; O -0.304 1.423 3.865; H -1.026 1.878 4.325; H -0.415 0.467 4.083; O 0.610 -4.304 1.975; H -0.295 -3.974 1.723; H 0.541 -5.271 1.958; O -0.594 -1.309 3.958; H -0.268 -1.257 3.036; H -0.001 -1.990 4.359; O 1.089 -3.399 4.567; H 0.749 -4.060 5.188; H 0.939 -3.787 3.672; O -2.346 -4.772 -1.025; H -1.769 -5.551 -1.035; H -2.216 -4.365 -0.133; O -1.382 -2.755 -2.589; H -1.725 -3.528 -2.068; H -1.090 -3.122 -3.437; O 2.346 3.305 -0.906; H 2.294 2.359 -0.662; H 3.177 3.621 -0.519; O 3.864 -1.230 0.254; H 3.308 -2.032 0.166; H 3.238 -0.500 0.101; O 0.062 4.011 0.405; H 0.255 4.624 1.131; H 0.928 3.867 -0.056; O -2.951 -2.701 3.672; H -2.135 -2.175 3.867; H -2.973 -3.393 4.350"}, {"species": "[MoF₄(H₂O)₂]⁻", "spin": "quartet", "spins_tried": ["quartet"], "ωB97M-V_⟨S²⟩": 3.757, "coordination_number": 6, "shape": "octahedral", "opposite_each_other": ["F and F", "F and H₂O", "F and H₂O"], "bonds_to_the_centre": [{"donor": "F", "B3LYP-D4_lengths_Å": [2.022, 2.023, 2.048, 2.049], "ωB97M-V_bond_orders": [0.49, 0.49, 0.44, 0.44]}, {"donor": "H₂O", "B3LYP-D4_lengths_Å": [2.231, 2.232], "ωB97M-V_bond_orders": [0.27, 0.27]}], "ωB97M-V_charges_e": {"Mo": 1.55, "F, on average": -0.71, "H₂O, on average": 0.15}, "ωB97M-V_spin_on_the_centre": 2.76, "most_positive_proton": {"on": "O", "ωB97M-V_charge_e": 0.437, "B3LYP-D4_bond_length_Å": 0.972}, "ωB97M-V_levels_eV": {"highest filled": -7.294, "lowest empty": 0.709}, "ωB97M-V_dipole_D": 16.51, "ωB97M-V_SMD_solvation_energy_kJ_per_mol": -422.3, "B3LYP-D4_zero_point_energy_kJ_per_mol": 146.6, "symmetry_number": 2, "searched": {"relaxations by the learned potential": 352, "constitutions ranked by DFT": 9, "forms that DFT began to relax": 10}, "B3LYP-D4_harmonic_wavenumbers_cm⁻¹": "70 110 122 124 143 153 154 164 187 188 189 333 339 418 434 437 447 458 499 627 634 1588 1589 3739 3740 3809 3810", "B3LYP-D4_atoms_Å": "Mo 0.000 0.000 0.000; F 1.716 -1.074 0.317; F 0.774 0.863 -1.657; F -1.712 1.116 -0.141; F -0.820 -1.503 -1.078; O 0.888 1.650 1.213; O -0.831 -0.939 1.846; H -0.178 -1.241 2.500; H 0.260 2.216 1.694; H 1.560 1.393 1.866; H -1.481 -0.419 2.346", "its_clusters_with_outer_waters": [{"hydrogen_bonds_given_to_the_outer_waters": 4, "hydrogen_bonds_taken_from_them": 7, "ωB97M-V_charge_on_them_e": -0.1, "B3LYP-D4_bonds_to_the_centre_Å": {"F": [2.039, 2.044, 2.062, 2.078], "H₂O": [2.176, 2.185]}, "ωB97M-V_chemical_potential_less_that_with_no_outer_waters_kJ_per_mol": -55.0}], "the_first_cluster's_B3LYP-D4_atoms_Å": "Mo 0.000 0.000 0.000; F 1.960 -0.563 -0.023; F 0.347 1.175 -1.636; F -1.983 0.618 -0.054; F -0.470 -1.585 -1.233; O 0.403 1.629 1.399; O -0.275 -1.277 1.740; H 0.479 -1.215 2.385; H -0.301 1.722 2.097; H 1.279 1.572 1.881; H -1.103 -1.101 2.275; O -2.490 -0.713 3.111; H -3.108 -0.866 2.356; H -2.351 0.260 3.140; O -1.727 1.975 3.017; H -2.169 2.499 2.299; H -1.683 2.557 3.790; O 4.099 2.037 0.316; H 4.786 2.715 0.404; H 3.413 2.436 -0.284; O 2.174 3.065 -1.320; H 1.544 2.325 -1.505; H 1.623 3.686 -0.804; O 3.023 -2.604 1.325; H 2.740 -2.303 2.209; H 2.657 -1.896 0.745; O 0.082 4.172 0.329; H 0.266 3.307 0.762; H 0.283 4.840 1.002; O -3.846 -1.126 0.730; H -3.245 -0.430 0.376; H -3.420 -1.956 0.415; O -2.341 -3.259 -0.293; H -1.620 -2.683 -0.643; H -1.930 -3.754 0.431; O 1.850 -1.036 3.404; H 1.676 -1.017 4.357; H 2.248 -0.161 3.184; O 2.778 1.435 2.570; H 2.958 2.119 3.232; H 3.346 1.659 1.779; O -2.598 3.107 0.696; H -2.414 2.214 0.320; H -1.791 3.621 0.491; O 0.921 -1.930 -3.499; H 0.847 -2.870 -3.720; H 0.405 -1.829 -2.666"}], "notes_on_the_results": {"doubts": ["[MoF₄(H₂O)₂]: It has an imaginary wavenumber of 144i cm⁻¹, which was counted as real, so it may not be a minimum."]}, "run_times": ["a search by a learned potential (OrbMol-v2, with a cheap continuum), with single points and forces by B3LYP-D4 in C-PCM water in PySCF, 3 runs (11 to 14 atoms): 122 to 165 s each on 8 vCPUs (AMD EPYC).", "relaxation of the likeliest forms by B3LYP-D4 in C-PCM water, in PySCF, 5 runs (11 to 14 atoms): 172 to 518 s each on 8 vCPUs (AMD EPYC, Intel Xeon).", "a search by a learned potential (OrbMol-v2, with a cheap continuum), with single points by B3LYP-D4 in C-PCM water in PySCF (3 atoms): 18 s on 8 vCPUs (AMD EPYC).", "relaxation of the likeliest forms by B3LYP-D4 in C-PCM water, in PySCF (3 atoms): 17 s on 4 vCPUs (AMD EPYC).", "vibrations by B3LYP-D4 in C-PCM water, in PySCF, 3 runs (2 to 11 atoms): 5 to 389 s each on 4 vCPUs (AMD EPYC, Intel Xeon).", "def2-TZVPD single points in PySCF, in four functionals in SMD water, and in ωB97M-V also in C-PCM and a vacuum, 10 runs (2 to 14 atoms): 5 to 376 s each on 4 vCPUs (AMD EPYC).", "vibrations by B3LYP-D4 in C-PCM water, in PySCF, 4 runs (11 to 14 atoms): 100 to 230 s each on 16 vCPUs (AMD EPYC, Intel Xeon).", "a search of outer waters by a learned potential (OrbMol-v2, with a cheap continuum), 3 runs (47 to 50 atoms): 555 to 1,063 s each on 32 vCPUs (AMD EPYC, Intel Xeon).", "relaxation with outer waters by B3LYP-D4 in C-PCM water, in PySCF, 6 runs (47 to 50 atoms): 672 to 1,274 s each on 16 vCPUs (AMD EPYC, Intel Xeon).", "a search of outer waters by a learned potential (OrbMol-v2, with a cheap continuum), with a closed-shell stand-in for the centre, 3 runs (47 to 50 atoms): 1,101 to 1,341 s each on 32 vCPUs (AMD EPYC).", "def2-TZVPD single points in PySCF, in three functionals in SMD water, 3 runs (47 to 50 atoms): 947 to 1,649 s each on 16 vCPUs (AMD EPYC, Intel Xeon).", "vibrations with outer waters by B3LYP-D4 in C-PCM water, in PySCF, 4 runs (47 atoms): 1,527 to 2,581 s each on 32 vCPUs (AMD EPYC, Intel Xeon).", "a search by a learned potential (OrbMol-v2, with a cheap continuum and a closed-shell stand-in for the centre), with single points and forces by B3LYP-D4 in C-PCM water in PySCF (11 atoms): 156 s on 8 vCPUs (AMD EPYC).", "relaxation by B3LYP-D4 in C-PCM water, in PySCF (2 atoms): 17 s on 4 vCPUs (AMD EPYC)."]}